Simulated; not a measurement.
{"formula": "RbTl2InBr6", "space_group": "R-3", "property": "band gap", "method": {"name": "HSE06, without phonons or spin–orbit coupling, but for the values that name the coupling", "program": "dft", "known_error": "In our tests on 150 semiconductors to which it gave 1 to 4 eV, HSE06 missed the measured gap by 0.3 eV on average, and was up to about 1 eV too narrow in ionic ones."}, "notes": ["The change that spin–orbit coupling makes to the gap is from HSE06 made self-consistent with it.", "In our tests on five halides of Tl or Pb, HSE06's gap with the coupling was 0.4 to 1.0 eV narrower than the measured one.", "Coordinates of k are in the reciprocal axes of the conventional cell."], "structure": {"cell": {"a": 8.436, "c": 17.702}, "sites": [["Rb", "3a", 0, 0, 0], ["Tl", "6c", 0, 0, 0.2701], ["In", "3b", 0, 0, 0.5], ["Br", "18f", 0.0308, 0.2732, 0.5878]], "relaxed_in": "r²SCAN+rVV10", "starting_structure": "a calculated one from the Alexandria database"}, "values": {"band_gap_eV": 3.75, "gap_type": "indirect", "valence_top_at": "zone-boundary point k = (0, 0, 1.5)", "conduction_bottom_at": "Γ", "least_direct_gap_eV": 3.9, "least_direct_gap_at": "Γ", "band_gap_with_spin_orbit_eV": 3.72, "least_direct_gap_with_spin_orbit_eV": 3.85}, "ground_state": {"method": "r²SCAN+rVV10", "program": "dft", "energy_above_hull_meV_per_atom": 49, "band_gap_eV": 3.17, "band_gap_with_spin_orbit_eV": 3.14, "magnetic_order": "none"}, "notes_on_the_results": {"notes": ["The remaining notes are on the crystal's structure and ground state.", "The crystal's relaxation began in space group R3 with 10 atoms in the primitive cell, and ended within 0.03 Å of the higher symmetry of space group R-3."]}, "run_times": {"this_property": ["HSE06 single point with band energies, 2 runs (10 atoms): 16 s (16 k-points, bands at 1 k-point) and 30 s (3×3×3 k-mesh, bands at 3 k-points) on 16 vCPUs (Intel Xeon).", "HSE06+SOC single point with band energies (10 atoms, 16 k-points, bands at 1 k-point): 2.0 min on 16 vCPUs (Intel Xeon).", "Together these used 45 vCPU-minutes."]}}